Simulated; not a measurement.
{"formula": "NaZnAsO4", "space_group": "P6_3", "property": "band gap under pressure", "method": {"name": "r²SCAN, from cells of slightly less and more volume with the shape and atoms relaxed, at 0 K", "program": "dft", "known_error": "In our tests of r²SCAN on nine mostly stiff crystals without moments, the gap's dE/d ln V was on average 1.0 eV from the measured one and its dE/dP 7 meV per GPa, though a soft crystal's error per GPa can be many times that."}, "notes": ["The remaining notes are on the crystal's structure and ground state.", "The gap in r²SCAN is typically 20 to 30% too narrow, by our tests."], "caution": "Some of these results are doubtful; see the notes after them.", "structure": {"cell": {"a": 8.976, "c": 8.203}, "sites": [["Na", "2a", 0, 0, 0], ["Na", "2b", "1/3", "2/3", 0.0115], ["Na", "2b", "1/3", "2/3", 0.4269], ["Zn", "6c", 0.0154, 0.3392, 0.3057], ["As", "6c", 0.028, 0.3417, 0.6991], ["O", "6c", 0.0996, 0.5703, 0.2212], ["O", "6c", 0.0969, 0.8749, 0.2058], ["O", "6c", 0.1317, 0.3957, 0.5186], ["O", "6c", 0.1836, 0.412, 0.8439]], "relaxed_in": "r²SCAN", "starting_structure": "a calculated one from the Materials Project"}, "values": {"gap_slope_with_pressure_meV_per_GPa": 20.1, "gap_slope_with_log_volume_eV": -0.81, "least_direct_gap_slope_with_log_volume_eV": -0.81, "hydrostatic_bulk_modulus_GPa": 40.3}, "ground_state": {"method": "r²SCAN", "program": "dft", "energy_above_hull_meV_per_atom": 0, "band_gap_eV": 3.66, "magnetic_order": "none"}, "notes_on_the_results": {"notes": ["With 2% less and more volume (steps of 0.02 in ln V), and the shape and atoms relaxed, the pressure changes by +0.85 and −0.76 GPa, which is a bulk modulus of 40.3 GPa. Each 1% of volume changes a by 0.21% and c by 0.58%.", "The r²SCAN gap changes by +16 meV when squeezed and by −16 meV when stretched, so dE/d ln V is −0.81 eV and dE/dP is 20.1 meV per GPa.", "The gap stays direct, so the least direct gap has nearly the same slope.", "A slope of under 1 eV in the volume is within the method's error, so even its sign is unsure.", "The remaining notes are on the crystal's structure and ground state.", "The crystal's relaxation moved far from the starting structure."]}, "run_times": {"this_property": ["r²SCAN relaxation in a fixed cell, 5 runs (42 atoms, 5×5×5 k-mesh): from 41 s (2 steps) to 93 s (5 steps) on 16 vCPUs, summing to 5.0 min.", "r²SCAN single point with band energies, 3 runs (42 atoms, 3×3×3 k-mesh, bands at 21 k-points): 19 to 31 s each on 16 vCPUs (Intel Xeon), summing to 72 s.", "Together these used 99 vCPU-minutes."]}}